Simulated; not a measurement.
{"formula": "MgZr2Al", "space_group": "P4/mmm", "property": "relaxed structure and formation energy", "method": {"name": "r²SCAN", "program": "dft", "known_error": "On alloys and other crystals with few anions or none in our tests, it missed measured formation enthalpies by 0.05 eV per atom and volumes by 1.5% on average. Its competing phases and elements may have used any of our builds. Put on one zero, their energies agreed within 0.13 meV per atom in nine of ten, but about one magnetic run in fifty ended in another state."}, "notes": ["A learned potential took the relaxation's first steps, and DFT finished it. No distortion of lower symmetry was looked for, except any that an order of spins or orbitals brings, so the crystal may be unstable against one.", "The hull is built from a list of measured and predicted phases of these elements, in the same method. Most of those were relaxed by a learned potential and then loosely by DFT, which in a few left the potential's cell as it was.", "In our tests the cohesive energies of 22 transition metals missed by 0.4 eV per atom on average, and a compound carries its elements' errors in proportion.", "The states at the Fermi level are averaged over about 0.1 eV.", "The formation energy is relative to hcp Mg, ω-Zr (lower in r²SCAN than its usual form) and fcc Al.", "Our list of phases has no other structure of this formula, so none was compared."], "structure": {"cell": {"a": 4.4, "c": 4.226}, "sites": [["Mg", "1a", 0, 0, 0], ["Zr", "2e", 0, 0.5, 0.5], ["Al", "1c", 0.5, 0.5, 0]], "relaxed_in": "r²SCAN", "before_relaxation": {"source": "a calculated one from the Alexandria database", "space_group": "P4/mmm", "cell": {"a": 4.395, "c": 4.251}, "sites": [["Mg", "1a", 0, 0, 0], ["Zr", "2e", 0, 0.5, 0.5], ["Al", "1c", 0.5, 0.5, 0]]}}, "values": {"formation_energy_eV_per_atom": -0.212, "energy_above_hull_meV_per_atom": 95, "cohesive_energy_eV_per_atom": 4.38, "band_gap_eV": 0.0, "states_at_fermi_level_per_eV_per_atom": 0.89, "unenhanced_sommerfeld_coefficient_mJ_per_K2_per_mol_of_atoms": 2.1, "density_g_per_cm3": 4.74, "volume_Å3_per_atom": 20.45, "magnetic_order": "none", "list_of_orders": [{"order": "parallel spins", "energy_meV_per_magnetic_atom": -2.8}, {"order": "no moments", "energy_meV_per_magnetic_atom": 0}], "dimensions_of_bonding": 3, "is_polar": false, "nearest_neighbours_Å": {"Mg–Zr": 3.05, "Zr–Al": 3.05}, "neighbours": {"Mg": "8 Zr at 3.05 Å and 4 Al at 3.11 Å [cuboctahedron]", "Zr": "4 Mg at 3.05 Å, 4 Al at 3.05 Å and 4 Zr at 3.11 Å [cuboctahedron]", "Al": "8 Zr at 3.05 Å and 4 Mg at 3.11 Å [cuboctahedron]"}, "lowest_mixture_of_other_formulas": [{"formula": "Zr4Al3", "space_group": "P6/mmm", "share_of_atoms": 0.583, "formation_energy_eV_per_atom": -0.512, "structure_is_from": "the Materials Project"}, {"formula": "MgZr", "space_group": "P4/nmm", "share_of_atoms": 0.333, "formation_energy_eV_per_atom": -0.023, "structure_is_from": "OQMD"}, {"formula": "Mg", "share_of_atoms": 0.083}], "energy_above_that_mixture_meV_per_atom": 95}, "notes_on_the_results": {"notes": ["This is the lowest state found from seven collinear starts. The list's distances and energies, per Zr, are from rougher runs with fewer k-points, on the structure relaxed from parallel spins. With the two compared states relaxed and with the full k-points, the lowest of them loses its moments."]}, "run_times": {"relaxation_and_ground_state": ["The learned potential PET-MAD, first guess at the structure, which DFT may not use (4 atoms): 13 s on 4 vCPUs (Intel Xeon).", "r²SCAN single point, 15 runs: from 6 s (4 atoms, 108 k-points, spin-polarised) to 22 s (8 atoms, 192 k-points, spin-polarised, light settings) on 4 vCPUs (Intel Xeon), summing to 3.0 min.", "r²SCAN relaxation, 2 runs (4 atoms, 432 k-points, spin-polarised, 5 steps): 16 to 18 s each on 4 vCPUs (Intel Xeon).", "r²SCAN relaxation, 3 runs (4 atoms, 2,592 k-points): from 9 s (6 steps) to 18 s (spin-polarised, 4 steps) on 16 vCPUs (Intel Xeon), summing to 44 s.", "r²SCAN single point with band energies (4 atoms, 588 k-points, bands at 249 k-points): 11 s on 4 vCPUs (Intel Xeon).", "Together these used 27 vCPU-minutes."]}}